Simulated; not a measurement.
{"series": "added X (9.1 per nm², or 1/2 for each (1×1) cell of the unreconstructed face), on bare Cu(111)", "what_changes": "the halogen X", "about": "These values are gathered from the members' own records, and the series may have further members that aren't given here. A pair of members is compared in the methods that have both. The methods disagree on it if two put it in opposite orders, each by more than any stated margin, and it's otherwise too close to tell if one is within that margin. Signs are counted likewise. A percentage is null where the mean size is within the margin. Agreement between methods doesn't show that they're right.", "quantities": [{"quantity": "the mean energy of 1/2 X₂(g) → X(surface), in eV", "methods_and_checks": ["r²SCAN+rVV10, on the lowest structures that a search on learned potentials and DFT's relaxations found. A mean or a change counts from the starting surface. RPBE and rev-vdW-DF2 are single points on the r²SCAN+rVV10 structures and lattice, and of those only rev-vdW-DF2 has dispersion. The cell keeps the untreated lattice, so a modified layer can be strained. Energies have no zero-point, thermal or spin–orbit terms, and none is a barrier. Against measurements, r²SCAN+rVV10 overbound atoms on metals by a mean 12% of their bonds (28% for halogens), where RPBE erred by 5%, and its shifts of levels were off by 38%. Both missed our marks."], "members": [{"member": "F", "note": "The added atoms lie on the surface, and break none of its back bonds.", "r²SCAN+rVV10": -3.1, "RPBE": -2.35, "rev-vdW-DF2": -2.72}, {"member": "Cl", "note": "The added atoms lie on the surface, and break none of its back bonds.", "r²SCAN+rVV10": -1.93, "RPBE": -1.05, "rev-vdW-DF2": -1.59}, {"member": "Br", "note": "Back bonds broken in the cell: 8. Added atoms that lie beneath a neighbour: 0. Atoms other than H, N, O, S and halogens that lie over 1.2 Å from the starting places that they best match: 1 Cu (up to 4.3 Å; 1 lifted by over 1.5 Å, and at most 2.2). New bonds among the surface's own atoms: 2 Cu–Cu.", "r²SCAN+rVV10": -1.59, "RPBE": -0.8, "rev-vdW-DF2": -1.31}, {"member": "I", "note": "Back bonds broken in the cell: 9. Added atoms that lie beneath a neighbour: 1. Atoms other than H, N, O, S and halogens that lie over 1.2 Å from the starting places that they best match: 1 Cu (up to 4.7 Å; 1 lifted by over 1.5 Å, and at most 4.5).", "r²SCAN+rVV10": -1.34, "RPBE": -0.67, "rev-vdW-DF2": -1.14}], "agreement": {"margin": 0.03, "all methods": {"on_each_member's_sign": {"agree": 4, "disagree": 0}, "on_each_pair's_order": {"agree": 6, "disagree": 0}}, "RPBE against r²SCAN+rVV10": {"on_each_member's_sign": {"agree": 4, "disagree": 0}, "on_each_pair's_order": {"agree": 6, "disagree": 0}, "mean_difference": 0.772, "mean_absolute_difference_as_percent_of_the_mean_size": 38.8, "mean_absolute_difference_in_changes_between_members_as_percent_of_their_mean_size": 11.9}, "rev-vdW-DF2 against r²SCAN+rVV10": {"on_each_member's_sign": {"agree": 4, "disagree": 0}, "on_each_pair's_order": {"agree": 6, "disagree": 0}, "mean_difference": 0.3, "mean_absolute_difference_as_percent_of_the_mean_size": 15.1, "mean_absolute_difference_in_changes_between_members_as_percent_of_their_mean_size": 10.7}}}, {"quantity": "the change of the work function, in eV", "methods_and_checks": [{"for": ["F", "Cl"], "about": "r²SCAN+rVV10, on the lowest structures that a search on learned potentials and DFT's relaxations found. A mean or a change counts from the starting surface. RPBE and rev-vdW-DF2 are single points on the r²SCAN+rVV10 structures and lattice, and of those only rev-vdW-DF2 has dispersion. The cell keeps the untreated lattice, so a modified layer can be strained. Energies have no zero-point, thermal or spin–orbit terms, and none is a barrier. Against measurements, r²SCAN+rVV10 overbound atoms on metals by a mean 12% of their bonds (28% for halogens), where RPBE erred by 5%, and its shifts of levels were off by 38%. Both missed our marks."}, {"for": ["Br", "I"], "about": "r²SCAN+rVV10, on the lowest structures that a search on learned potentials and DFT's relaxations found. A mean or a change counts from the starting surface. RPBE and rev-vdW-DF2 are single points on the r²SCAN+rVV10 structures and lattice, and of those only rev-vdW-DF2 has dispersion. The cell keeps the untreated lattice, so a modified layer can be strained. Energies have no zero-point, thermal or spin–orbit terms, and none is a barrier. Against measurements, r²SCAN+rVV10 overbound atoms on metals by a mean 12% of their bonds (28% for halogens), where RPBE erred by 5%, and its shifts of levels were off by 38%. Both missed our marks. A rebuilt layer's shift of levels depends on the structure that its search ended in, which all the methods share. In 76 such layers a second search moved it by a mean 22% (0.24 eV) in r²SCAN+rVV10, and by up to 2 eV, with a change of sign. It moved 78 plain overlayers' shifts by a mean 4%, and seven of those by 0.05 to 0.5 eV."}], "members": [{"member": "F", "r²SCAN+rVV10": 1.9, "RPBE": 1.81, "rev-vdW-DF2": 1.84}, {"member": "Cl", "r²SCAN+rVV10": 1.04, "RPBE": 1.0, "rev-vdW-DF2": 0.94}, {"member": "Br", "r²SCAN+rVV10": 1.57, "RPBE": 1.5, "rev-vdW-DF2": 1.37}, {"member": "I", "r²SCAN+rVV10": 1.42, "RPBE": 1.37, "rev-vdW-DF2": 1.19}], "agreement": {"margin": 0.03, "all methods": {"on_each_member's_sign": {"agree": 4, "disagree": 0}, "on_each_pair's_order": {"agree": 6, "disagree": 0}}, "RPBE against r²SCAN+rVV10": {"on_each_member's_sign": {"agree": 4, "disagree": 0}, "on_each_pair's_order": {"agree": 6, "disagree": 0}, "mean_difference": -0.0625, "mean_absolute_difference_as_percent_of_the_mean_size": 4.2, "mean_absolute_difference_in_changes_between_members_as_percent_of_their_mean_size": 6.2}, "rev-vdW-DF2 against r²SCAN+rVV10": {"on_each_member's_sign": {"agree": 4, "disagree": 0}, "on_each_pair's_order": {"agree": 6, "disagree": 0}, "mean_difference": -0.147, "mean_absolute_difference_as_percent_of_the_mean_size": 9.9, "mean_absolute_difference_in_changes_between_members_as_percent_of_their_mean_size": 22.3}}}, {"quantity": "the energy to take off Cu(g), in eV", "methods_and_checks": ["r²SCAN+rVV10. Each value is one local removal from the lowest structure that a search found, with ligands from within 5 Å. What stays behind was only relaxed, so a value is an upper bound, and can jump by several eV between members with the atom that was within reach and how well its hole heals. All the methods share those structures, so their agreement doesn't make such a jump a trend in etching. None has been checked against a measurement. RPBE and rev-vdW-DF2 are single points on the r²SCAN+rVV10 structures and lattice, and of those only rev-vdW-DF2 has dispersion. The cell keeps the untreated lattice, so a modified layer can be strained. Energies have no zero-point, thermal or spin–orbit terms, and none is a barrier."], "members": [{"member": "F", "note": "Bonds cut: 9 Cu–Cu and 1 Cu–F.", "r²SCAN+rVV10": 4.49, "RPBE": 3.04, "rev-vdW-DF2": 3.8}, {"member": "Cl", "note": "Bonds cut: 9 Cu–Cu and 1 Cu–Cl.", "r²SCAN+rVV10": 4.4, "RPBE": 3.03, "rev-vdW-DF2": 3.75}], "agreement": {"margin": 0.03, "all methods": {"on_each_member's_sign": {"agree": 2, "disagree": 0}, "on_each_pair's_order": {"agree": 0, "disagree": 0, "too_close_to_tell": 1}}, "RPBE against r²SCAN+rVV10": {"on_each_member's_sign": {"agree": 2, "disagree": 0}, "on_each_pair's_order": {"agree": 0, "disagree": 0, "too_close_to_tell": 1}, "mean_difference": -1.41, "mean_absolute_difference_as_percent_of_the_mean_size": 31.7, "mean_absolute_difference_in_changes_between_members_as_percent_of_their_mean_size": 88.9}, "rev-vdW-DF2 against r²SCAN+rVV10": {"on_each_member's_sign": {"agree": 2, "disagree": 0}, "on_each_pair's_order": {"agree": 1, "disagree": 0}, "mean_difference": -0.67, "mean_absolute_difference_as_percent_of_the_mean_size": 15.1, "mean_absolute_difference_in_changes_between_members_as_percent_of_their_mean_size": 44.4}}}, {"quantity": "the energy to take off CuX(g), in eV", "methods_and_checks": ["r²SCAN+rVV10. Each value is one local removal from the lowest structure that a search found, with ligands from within 5 Å. What stays behind was only relaxed, so a value is an upper bound, and can jump by several eV between members with the atom that was within reach and how well its hole heals. All the methods share those structures, so their agreement doesn't make such a jump a trend in etching. None has been checked against a measurement. RPBE and rev-vdW-DF2 are single points on the r²SCAN+rVV10 structures and lattice, and of those only rev-vdW-DF2 has dispersion. The cell keeps the untreated lattice, so a modified layer can be strained. Energies have no zero-point, thermal or spin–orbit terms, and none is a barrier."], "members": [{"member": "F", "note": "Bonds cut: 9 Cu–Cu and 2 Cu–F. It had 1 of its 1 ligand already.", "r²SCAN+rVV10": 4.02, "RPBE": 2.17, "rev-vdW-DF2": 3.18}, {"member": "Cl", "note": "Bonds cut: 9 Cu–Cu and 5 Cu–Cl. It had 1 of its 1 ligand, but by the net change it left 1 of those behind, and took 1 from other atoms.", "r²SCAN+rVV10": 2.58, "RPBE": 0.59, "rev-vdW-DF2": 1.94}, {"member": "Br", "note": "Bonds cut: 3 Cu–Cu and 3 Cu–Br. It had 1 of its 1 ligand already.", "r²SCAN+rVV10": 2.01, "RPBE": 0.77, "rev-vdW-DF2": 1.62}], "agreement": {"margin": 0.03, "all methods": {"on_each_member's_sign": {"agree": 3, "disagree": 0}, "on_each_pair's_order": {"agree": 2, "disagree": 1}}, "RPBE against r²SCAN+rVV10": {"on_each_member's_sign": {"agree": 3, "disagree": 0}, "on_each_pair's_order": {"agree": 2, "disagree": 1}, "mean_difference": -1.69, "mean_absolute_difference_as_percent_of_the_mean_size": 59.0, "mean_absolute_difference_in_changes_between_members_as_percent_of_their_mean_size": 37.3}, "rev-vdW-DF2 against r²SCAN+rVV10": {"on_each_member's_sign": {"agree": 3, "disagree": 0}, "on_each_pair's_order": {"agree": 3, "disagree": 0}, "mean_difference": -0.623, "mean_absolute_difference_as_percent_of_the_mean_size": 21.7, "mean_absolute_difference_in_changes_between_members_as_percent_of_their_mean_size": 22.4}}}, {"quantity": "the energy to take off CuX₂(g), in eV", "methods_and_checks": ["r²SCAN+rVV10. Each value is one local removal from the lowest structure that a search found, with ligands from within 5 Å. What stays behind was only relaxed, so a value is an upper bound, and can jump by several eV between members with the atom that was within reach and how well its hole heals. All the methods share those structures, so their agreement doesn't make such a jump a trend in etching. None has been checked against a measurement. RPBE and rev-vdW-DF2 are single points on the r²SCAN+rVV10 structures and lattice, and of those only rev-vdW-DF2 has dispersion. The cell keeps the untreated lattice, so a modified layer can be strained. Energies have no zero-point, thermal or spin–orbit terms, and none is a barrier."], "members": [{"member": "F", "note": "Bonds cut: 9 Cu–Cu and 5 Cu–F. It had 1 of its 2 ligands, and took 1 from other atoms. With the rest in its lowest known form it would be 3.72 eV in r²SCAN+rVV10.", "r²SCAN+rVV10": 3.92, "RPBE": 1.82, "rev-vdW-DF2": 3.13}, {"member": "Cl", "note": "Bonds cut: 9 Cu–Cu and 4 Cu–Cl. It had 2 of its 2 ligands already.", "r²SCAN+rVV10": 2.3, "RPBE": -0.26, "rev-vdW-DF2": 1.7}, {"member": "Br", "note": "Bonds cut: 3 Cu–Cu and 5 Cu–Br. It had 2 of its 2 ligands already.", "r²SCAN+rVV10": 1.23, "RPBE": -0.7, "rev-vdW-DF2": 0.88}, {"member": "I", "note": "Bonds cut: 1 Cu–I. It had 2 of its 2 ligands already.", "r²SCAN+rVV10": 0.96, "RPBE": 0.04, "rev-vdW-DF2": 0.92}], "agreement": {"margin": 0.03, "all methods": {"on_each_member's_sign": {"agree": 2, "disagree": 2}, "on_each_pair's_order": {"agree": 4, "disagree": 2}}, "RPBE against r²SCAN+rVV10": {"on_each_member's_sign": {"agree": 2, "disagree": 2}, "on_each_pair's_order": {"agree": 4, "disagree": 2}, "mean_difference": -1.88, "mean_absolute_difference_as_percent_of_the_mean_size": 89.3, "mean_absolute_difference_in_changes_between_members_as_percent_of_their_mean_size": 51.2}, "rev-vdW-DF2 against r²SCAN+rVV10": {"on_each_member's_sign": {"agree": 4, "disagree": 0}, "on_each_pair's_order": {"agree": 5, "disagree": 1}, "mean_difference": -0.445, "mean_absolute_difference_as_percent_of_the_mean_size": 21.2, "mean_absolute_difference_in_changes_between_members_as_percent_of_their_mean_size": 25.1}}}]}